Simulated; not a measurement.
{"formula": "CsHgBr3", "space_group": "P3_121", "property": "spin–orbit splittings at the band edges", "method": {"name": "r²SCAN with spin–orbit coupling", "program": "dft", "known_error": "In our tests on 11 semiconductors with no atom heavier than tellurium, r²SCAN's split-off energies were typically 5% under the measured ones (in Carrier and Wei, arXiv:cond-mat/0403409), while its gaps are usually too narrow, and its spin splittings have had only one test against measurement (Sakano et al., arXiv:1205.3005)."}, "notes": ["The bands, and so the gap, were made self-consistent with spin–orbit coupling, with no atom moved.", "The remaining notes are on the crystal's structure and ground state.", "The gap of a halide in r²SCAN+rVV10 is typically 25 to 35% too narrow, by our tests."], "structure": {"cell": {"a": 8, "c": 9.722}, "sites": [["Cs", "3a", 0.3018, 0, "1/3"], ["Hg", "3b", 0.3299, 0, "5/6"], ["Br", "3a", 0.7902, 0, "1/3"], ["Br", "6c", 0.2429, 0.7341, 0.0092]], "relaxed_in": "r²SCAN+rVV10", "starting_structure": "a calculated one from the Materials Cloud three-dimensional crystals database, as copied in the data set Massive Atomic Diversity"}, "values": {"r²SCAN_gap_without_the_coupling_eV": 1.54, "r²SCAN_gap_with_the_coupling_eV": 1.52, "valence_top_at": "M", "conduction_bottom_at": "Γ", "valence_spin_splitting_meV": 0, "valence_spin_splitting_coefficient_α_eV_Å": "under 0.05", "conduction_spin_splitting_meV": 0, "conduction_spin_splitting_coefficient_α_eV_Å": 0.06}, "measured": ["Measured on CsHgBr3 (trigonal noncentrosymmetric, P32): band gap 3.0 eV (powder, UV-vis diffuse reflectance)."], "ground_state": {"method": "r²SCAN+rVV10", "program": "dft", "energy_above_hull_meV_per_atom": 0, "magnetic_order": "none"}, "notes_on_the_results": {"notes": ["Without the coupling, neither edge is a threefold level that lies clear of the other bands, so no split-off energy is given.", "Spins at the valence edge: the band's two branches lie within 1 meV of each other. Near M they have no splitting that is linear in k, or one with a coefficient under 0.05 eV Å. The fit gives about 0.044, which is too small to be resolved here.", "Spins at the conduction edge: the band's two branches lie within 1 meV of each other. Near Γ they part by 2αk, with a linear coefficient α of 0.06 eV Å along [0 0 1] and next to nothing across it. The spins keep mostly to one axis, along [0 0 1]. Their component along it makes up 97% of their squared length, with each direction of k weighted by its splitting squared. Rashba's pattern makes up 0% of the spins' squared length, with the same weights."]}, "run_times": {"this_property": ["r²SCAN single point, 2 runs (15 atoms): 13 s (18 k-points) and 31 s (100 k-points) on 4 vCPUs (AMD EPYC).", "r²SCAN single point with band energies (15 atoms, 18 k-points, bands at 45 k-points): 14 s on 16 vCPUs (AMD EPYC).", "r²SCAN single point with band energies (15 atoms, 18 k-points, bands at 21 k-points): 31 s on 4 vCPUs (AMD EPYC).", "r²SCAN+SOC single point with band energies (15 atoms, 18 k-points, with a search for the band edges over many further k-points): 79 s on 16 vCPUs (AMD EPYC).", "Together these used 30 vCPU-minutes."]}}